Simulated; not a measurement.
{"formula": "PdCrTiO6", "space_group": "P4_2nm", "property": "electric field gradients and quadrupole couplings", "method": {"name": "r²SCAN", "program": "dft", "known_error": "In our tests on 74 crystals, none a known magnet or with a U, 83 quadrupole couplings lay typically 10% from the measured ones, but small ones can be far off, and in four salts with nearly degenerate d orbitals Fe's Mössbauer splittings were mostly 1.6 to 3 times too large."}, "notes": ["The gradients are for atoms at rest. Vzz is the tensor's principal value of largest size. A coupling is the size of eQVzz/h, for the isotope's tabulated quadrupole moment Q (Stone, IAEA, INDC(NDS)-0833, 2021). A site's number counts its element's sites in the structure's order.", "The remaining notes are on the crystal's structure and ground state.", "r²SCAN can choose the wrong magnetic order, or give one to a crystal that really has none."], "caution": "Some of these results are doubtful; see the notes after them.", "structure": {"cell": {"a": 4.522, "c": 8.94}, "sites": [["Pd", "2a", 0, 0, 0], ["Cr", "2a", 0, 0, 0.3352], ["Ti", "2a", 0, 0, 0.6659], ["O", "4c", 0.1907, 0.1907, 0.4995], ["O", "4c", 0.1941, 0.1941, 0.1744], ["O", "4c", 0.2046, 0.2046, 0.829]], "relaxed_in": "r²SCAN", "starting_structure": "a calculated one from the Alexandria database"}, "values": {"sites": {"Pd": {"Vzz_1e21_V_per_m2": null}, "Cr": {"Vzz_1e21_V_per_m2": -7.83, "asymmetry": 0.26, "isotope": "53Cr", "quadrupole_coupling_size_MHz": 28.4, "highest_NQR_line_MHz": 14.4}, "Ti": {"Vzz_1e21_V_per_m2": 1.96, "asymmetry": 0.46, "Vzz_axis": "at right angles to c", "isotope": "49Ti", "quadrupole_coupling_size_MHz": 11.7, "highest_NQR_line_MHz": 2.45}, "O1": {"Vzz_1e21_V_per_m2": 10.5, "asymmetry": 0.53, "isotope": "17O", "quadrupole_coupling_size_MHz": 6.48, "highest_NQR_line_MHz": 1.85}, "O2": {"Vzz_1e21_V_per_m2": 10.1, "asymmetry": 0.89, "isotope": "17O", "quadrupole_coupling_size_MHz": 6.23, "highest_NQR_line_MHz": 1.68}, "O3": {"Vzz_1e21_V_per_m2": 10.1, "asymmetry": 0.49, "isotope": "17O", "quadrupole_coupling_size_MHz": 6.25, "highest_NQR_line_MHz": 1.8}}}, "ground_state": {"method": "r²SCAN", "program": "dft", "energy_above_hull_meV_per_atom": 44, "magnetic_order": "antiferromagnetic"}, "notes_on_the_results": {"notes": ["In 10²¹ V/m², Vzz comes out as +1.8 (asymmetry 0.96) at Pd. That isn't given as a value, since it's what is left of large parts that cancel, on which our codes have disagreed.", "The gradients are those of the magnetic state, whose order, uneven filling of the orbitals or slight distortion can give a site a gradient or an asymmetry that the structure's symmetry forbids. Where it makes a site's atoms differ, the largest is given. Vzz runs from +9.4 to +10.1 at O2. An NQR line leaves out the hyperfine field of that order, which would split it.", "Where the asymmetry is near 1, Vzz's sign and axis say little.", "The remaining notes are on the crystal's structure and ground state.", "In its magnetic order, a distortion strains the crystal by up to 0.4% and shifts atoms by up to 0.05 Å, which is averaged out in the structure that is given.", "Without a U, the gap in r²SCAN of a compound with moments on an open d shell can be several times too narrow."]}, "run_times": {"this_property": ["r²SCAN single point with electric field gradients (36 atoms, 96 k-points, spin-polarised): 72 s on 16 vCPUs (AMD EPYC)."]}}